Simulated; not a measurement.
{"formula": "AgZnAl4", "space_group": "C2/m", "property": "electric field gradients and quadrupole couplings", "method": {"name": "r²SCAN", "program": "dft", "known_error": "In our tests on 74 crystals, 83 quadrupole couplings of various elements lay typically 10% from the measured ones, and within 25% four times in five, though small ones can be far off."}, "notes": ["The gradients are for atoms at rest. Vzz is the tensor's principal value of largest size. A coupling is the size of eQVzz/h, for the isotope's tabulated quadrupole moment Q (Stone, IAEA, INDC(NDS)-0833, 2021). A site's number counts its element's sites in the structure's order."], "caution": "Some of these results are doubtful; see the notes after them.", "structure": {"cell": {"a": 14.451, "b": 2.862, "c": 4.898, "beta": 109.44}, "sites": [["Ag", "2a", 0, 0, 0], ["Zn", "2d", 0, 0.5, 0.5], ["Al", "4i", 0.1664, 0, 0.8331], ["Al", "4i", 0.3345, 0, 0.6628]], "relaxed_in": "r²SCAN", "starting_structure": "a calculated one from the Alexandria database"}, "values": {"sites": {"Ag": {"Vzz_1e21_V_per_m2": 0.94, "asymmetry": 0.28}, "Zn": {"Vzz_1e21_V_per_m2": 1.23, "asymmetry": 0.94, "isotope": "67Zn", "quadrupole_coupling_size_MHz": 3.64, "highest_NQR_line_MHz": 0.972}, "Al1": {"Vzz_1e21_V_per_m2": -0.12, "asymmetry": 0.24, "Vzz_axis": "at 36° to its shortest bond (to Ag)", "isotope": "27Al", "quadrupole_coupling_size_MHz": 0.436, "highest_NQR_line_MHz": 0.129}, "Al2": {"Vzz_1e21_V_per_m2": -0.18, "asymmetry": 0.14, "Vzz_axis": "at 50° to its shortest bond (to Zn)", "isotope": "27Al", "quadrupole_coupling_size_MHz": 0.644, "highest_NQR_line_MHz": 0.192}}}, "ground_state": {"method": "r²SCAN", "program": "dft", "energy_above_hull_meV_per_atom": 26, "magnetic_order": "none"}, "notes_on_the_results": {"notes": ["At Al1, a coarser mesh of k-points changes the gradient by 25%.", "At Al2, a coarser mesh of k-points changes the gradient by 24%.", "By Löwdin's projections, Al1's p orbital along the axis of Vzz holds 0.73 electrons, and the two across it 0.79 each on average; Al2's p orbital along the axis of Vzz holds 0.74 electrons, and the two across it 0.78 each on average. These counts move charge from anions to cations, so they compare only between sites with like neighbours, and to about 0.03 electron. In our tests an imbalance of under 0.2 electron followed the gradient poorly.", "At Ag and Zn, a coarser mesh of k-points may change the gradient by up to a quarter, or by 0.04 × 10²¹ V/m² where it is small.", "Where the asymmetry is near 1, Vzz's sign and axis say little."]}, "run_times": {"this_property": ["r²SCAN single point with electric field gradients, 2 runs (6 atoms): 8 s (2,112 k-points) and 19 s (4,200 k-points) on 16 vCPUs (AMD EPYC).", "r²SCAN single point (6 atoms, 972 k-points): 20 s on 4 vCPUs (AMD EPYC).", "Together these used 8.5 vCPU-minutes."]}}